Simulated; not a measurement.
{"formula": "TiMo2Te6", "space_group": "C2/m", "property": "plasma frequency and Fermi velocity", "method": {"name": "r²SCAN+rVV10", "program": "The DFT code and BoltzTraP2 26.3.1", "known_error": "In our tests on 28 metals, its plasma frequencies missed the measured ones by 13% in the median and were mostly too high, most of all in the magnets Fe and FeSn, at 1.7 and 2.6 times the measured."}, "notes": ["BoltzTraP2 interpolated the bands from 1796 irreducible k-points. The sums over the Fermi surface are at 300 K, without spin–orbit coupling. The plasma frequency is Drude's, unscreened. All electrons are taken to have one mean free path λ, which isn't calculated. Correlations that make electrons heavier are left out."], "structure": {"cell": {"a": 15.235, "b": 3.586, "c": 9.537, "beta": 113.13}, "sites": [["Ti", "2a", 0, 0, 0], ["Mo", "4i", 0.3091, 0, 0.6261], ["Te", "4i", 0.0386, 0, 0.3082], ["Te", "4i", 0.3184, 0, 0.3518], ["Te", "4i", 0.3562, 0, 0.9546]], "relaxed_in": "r²SCAN+rVV10", "starting_structure": "a calculated one from the Alexandria database"}, "values": {"plasma_frequency_eV": 1.82, "rms_fermi_velocity_1e5_m_per_s": 3.16, "resistivity_times_mean_free_path_1e-16_ohm_m2": 51.3, "lowest_plasma_frequency_eV": 1.24, "highest_plasma_frequency_eV": 2.24, "resistivity_times_mean_free_path_along_best_axis_1e-16_ohm_m2": 34.4, "resistivity_times_mean_free_path_along_worst_axis_1e-16_ohm_m2": 90.9}, "ground_state": {"method": "r²SCAN+rVV10", "program": "dft", "energy_above_hull_meV_per_atom": 69, "magnetic_order": "none"}, "notes_on_the_results": {"notes": ["The plasma frequency is 2.24 eV along b, 1.84 at 24° from [101] and 1.24 at 3° from [10−1], with a root mean square of 1.82. On their own k-mesh, these sums have 0.34 states per eV and atom at the Fermi level.", "The resistivity times λ is 34.4 × 10⁻¹⁶ Ω m² along b, 54.3 at 18° from [101] and 90.9 at 10° from [10−1], with a harmonic mean of 51.3."]}, "run_times": {"this_property": ["r²SCAN+rVV10 single point with band energies, 8 runs (9 atoms, 180 k-points): from 11 s (bands at 104 k-points) to 26 s (bands at 898 k-points) on 16 vCPUs, summing to 2.3 min.", "BoltzTraP2, band interpolation and Boltzmann transport, 4 runs (9 atoms, 6 bands): from 3 s (104 irreducible k-points) to 12 s (1,796 irreducible k-points) on 4 vCPUs (Intel Xeon), summing to 22 s.", "Together these used 39 vCPU-minutes."]}}